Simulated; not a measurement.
{"formula": "Y8PdTe4Se3", "space_group": "R-3m", "property": "plasma frequency and Fermi velocity", "method": {"name": "r²SCAN+rVV10", "program": "The DFT code and BoltzTraP2 26.3.1", "known_error": "In our tests on 28 metals, its plasma frequencies missed the measured ones by 13% in the median and were mostly too high, most of all in the magnets Fe and FeSn, at 1.7 and 2.6 times the measured."}, "notes": ["BoltzTraP2 interpolated the bands from 1024 irreducible k-points. The sums over the Fermi surface are at 300 K, without spin–orbit coupling. The plasma frequency is Drude's, unscreened. All electrons are taken to have one mean free path λ, which isn't calculated. Correlations that make electrons heavier are left out."], "structure": {"cell": {"a": 8.391, "c": 20.944}, "sites": [["Y", "6c", 0, 0, 0.2588], ["Y", "18h", 0.1599, 0.8401, 0.0731], ["Pd", "3a", 0, 0, 0], ["Te", "3b", 0, 0, 0.5], ["Te", "9d", 0.5, 0, 0.5], ["Se", "9e", 0.5, 0, 0]], "relaxed_in": "r²SCAN+rVV10", "starting_structure": "a calculated one from the Alexandria database"}, "values": {"plasma_frequency_eV": 2.27, "rms_fermi_velocity_1e5_m_per_s": 3.72, "resistivity_times_mean_free_path_1e-16_ohm_m2": 39.6, "lowest_plasma_frequency_eV": 2.23, "highest_plasma_frequency_eV": 2.36, "resistivity_times_mean_free_path_along_best_axis_1e-16_ohm_m2": 35.8, "resistivity_times_mean_free_path_along_worst_axis_1e-16_ohm_m2": 41.8}, "ground_state": {"method": "r²SCAN+rVV10", "program": "dft", "energy_above_hull_meV_per_atom": 25, "magnetic_order": "none"}, "notes_on_the_results": {"notes": ["The plasma frequency is 2.23 eV in the ab plane and 2.36 along c, with a root mean square of 2.27. On their own k-mesh, these sums have 0.38 states per eV and atom at the Fermi level.", "The resistivity times λ is 41.8 × 10⁻¹⁶ Ω m² in the ab plane and 35.8 along c, with a harmonic mean of 39.6."]}, "run_times": {"this_property": ["r²SCAN+rVV10 single point with band energies, 9 runs (16 atoms, 5×5×5 k-mesh): from 13 s (bands at 32 k-points) to 86 s (bands at 1,024 k-points) on 16 vCPUs (AMD EPYC), summing to 6.0 min.", "BoltzTraP2, band interpolation and Boltzmann transport, 5 runs (16 atoms, 7 bands): from 2 s (32 irreducible k-points) to 10 s (1,024 irreducible k-points) on 4 vCPUs (AMD EPYC), summing to 21 s.", "Together these used 98 vCPU-minutes."]}}